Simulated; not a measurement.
{"formula": "Rb2SiF6", "space_group": "P6_3mc", "property": "spin–orbit splittings at the band edges", "method": {"name": "r²SCAN with spin–orbit coupling", "program": "dft", "known_error": "In our tests on 11 semiconductors with no atom heavier than tellurium, r²SCAN's split-off energies were typically 5% under the measured ones (in Carrier and Wei, arXiv:cond-mat/0403409), while its gaps are usually too narrow, and its spin splittings have had only one test against measurement (Sakano et al., arXiv:1205.3005)."}, "notes": ["The bands, and so the gap, were made self-consistent with spin–orbit coupling, with no atom moved.", "The remaining notes are on the crystal's structure and ground state.", "The gap of a halide in r²SCAN is typically 25 to 35% too narrow, by our tests."], "structure": {"cell": {"a": 5.844, "c": 9.504}, "sites": [["Rb", "2a", 0, 0, 0], ["Rb", "2b", "1/3", "2/3", 0.2211], ["Si", "2b", "1/3", "2/3", 0.8393], ["F", "6c", 0.1949, 0.8051, 0.7387], ["F", "6c", 0.4699, 0.5301, 0.9439]], "relaxed_in": "r²SCAN", "starting_structure": "a guess, made by putting other elements into another crystal's structure, and relaxing or resizing it with learned potentials"}, "values": {"r²SCAN_gap_without_the_coupling_eV": 8.31, "r²SCAN_gap_with_the_coupling_eV": 8.3, "valence_top_at": "Γ", "conduction_bottom_at": "Γ", "valence_spin_splitting_meV": 0, "valence_spin_splitting_coefficient_α_eV_Å": "under 0.05", "conduction_spin_splitting_meV": 0, "conduction_spin_splitting_coefficient_α_eV_Å": "under 0.05"}, "ground_state": {"method": "r²SCAN", "program": "dft", "energy_above_hull_meV_per_atom": 0, "magnetic_order": "none"}, "notes_on_the_results": {"notes": ["Without the coupling, neither edge is a threefold level that lies clear of the other bands, so no split-off energy is given.", "Spins at the valence edge: the band's two branches lie within 1 meV of each other. Near Γ they have no splitting that is linear in k, or one with a coefficient under 0.05 eV Å.", "Spins at the conduction edge: the band's two branches lie within 1 meV of each other. Near Γ they have no splitting that is linear in k, or one with a coefficient under 0.05 eV Å."]}, "run_times": {"this_property": ["r²SCAN+SOC single point with band energies (18 atoms, 48 k-points, with a search for the band edges over many further k-points): 46 s on 16 vCPUs (Intel Xeon)."]}}